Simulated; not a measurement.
{"series": "Ions by the loss of vinyl from Zr(vinyl)X3, in the gas", "what_changes": "the ligand X", "about": "These values are gathered from the members' own records, and the series may have further members that aren't given here. A pair of members is compared in the methods that have both. The methods disagree on it if two put it in opposite orders, each by more than any stated margin, and it's otherwise too close to tell if one is within that margin. Signs are counted likewise. A percentage is null where the mean size is within the margin. Agreement between methods doesn't show that they're right.", "quantities": [{"quantity": "the threshold at 0 K of dissociative attachment, with the electron on what is lost, in eV", "methods_and_checks": ["A threshold is the least energy that an electron has to bring for the parts at rest, with no barrier or resonance calculated, and a negative one means that the step gives out energy. Single points in PySCF, in a triple-zeta basis with diffuse functions (quadruple zeta for CCSD(T)), on ωB97X-D3(BJ) structures, with a shared spin–orbit shift and, unless the value is vertical, zero-point energy. A member may never have been made. Each ion has the lowest form that any start reached. Other isomers weren't searched for, and may lie lower. Thresholds of attachment aren't checked against measurements."], "members": [{"member": "e⁻ + Zr(vinyl)Cl3 → ZrCl3 + C2H3⁻ (X = Cl)", "note": "Zr(vinyl)Cl3 has 1 further Zr–C contact at a bonding distance (2.60 Å).", "ωB97M-V": 2.69, "PBE0-D3(BJ)": 2.79, "r²SCAN-D4": 2.76, "B2GP-PLYP-D3(BJ)": 2.86, "CCSD(T)": 2.73}, {"member": "e⁻ + Zr(vinyl)(NMe2)3 → Zr(NMe2)3 + C2H3⁻ (X = NMe2, dimethylamido)", "ωB97M-V": 2.91, "PBE0-D3(BJ)": 2.93, "r²SCAN-D4": 2.84, "B2GP-PLYP-D3(BJ)": 3.04}, {"member": "e⁻ + Zr(vinyl)(OMe)3 → Zr(OMe)3 + C2H3⁻ (X = OMe, methoxo)", "ωB97M-V": 2.74, "PBE0-D3(BJ)": 2.8, "r²SCAN-D4": 2.72, "B2GP-PLYP-D3(BJ)": 2.87}], "agreement": {"margin": 0.05, "all methods": {"on_each_member's_sign": {"agree": 3, "disagree": 0}, "on_each_pair's_order": {"agree": 2, "disagree": 0, "too_close_to_tell": 1}}, "PBE0-D3(BJ) against ωB97M-V": {"on_each_member's_sign": {"agree": 3, "disagree": 0}, "on_each_pair's_order": {"agree": 2, "disagree": 0, "too_close_to_tell": 1}, "mean_difference": 0.06, "mean_absolute_difference_as_percent_of_the_mean_size": 2.2, "mean_absolute_difference_in_changes_between_members_as_percent_of_their_mean_size": 36.4}, "r²SCAN-D4 against ωB97M-V": {"on_each_member's_sign": {"agree": 3, "disagree": 0}, "on_each_pair's_order": {"agree": 2, "disagree": 0, "too_close_to_tell": 1}, "mean_difference": -0.00667, "mean_absolute_difference_as_percent_of_the_mean_size": 1.9, "mean_absolute_difference_in_changes_between_members_as_percent_of_their_mean_size": 63.6}, "B2GP-PLYP-D3(BJ) against ωB97M-V": {"on_each_member's_sign": {"agree": 3, "disagree": 0}, "on_each_pair's_order": {"agree": 2, "disagree": 0, "too_close_to_tell": 1}, "mean_difference": 0.143, "mean_absolute_difference_as_percent_of_the_mean_size": 5.2, "mean_absolute_difference_in_changes_between_members_as_percent_of_their_mean_size": 18.2}}}, {"quantity": "the threshold at 0 K of dissociative ionisation, in eV", "methods_and_checks": ["A threshold is the least energy that an electron has to bring for the parts at rest, with no barrier or resonance calculated, and a negative one means that the step gives out energy. Single points in PySCF, in a triple-zeta basis with diffuse functions (quadruple zeta for CCSD(T)), on ωB97X-D3(BJ) structures, with a shared spin–orbit shift and, unless the value is vertical, zero-point energy. A member may never have been made. Each ion has the lowest form that any start reached. Other isomers weren't searched for, and may lie lower. The check that follows covers only the members that are marked as within it. On 16 measured thresholds of dissociative ionisation (of halomethanes, three hydrides and three carbonyls), ωB97M-V is off by a mean of 0.25 eV (2.1%), which passes the limit of 3% that was set beforehand, as do its trends."], "members": [{"member": "e⁻ + Zr(vinyl)Cl3 → ZrCl3⁺ + C2H3 + 2 e⁻ (X = Cl)", "note": "Zr(vinyl)Cl3 has 1 further Zr–C contact at a bonding distance (2.60 Å).", "ωB97M-V": 11.28, "PBE0-D3(BJ)": 11.12, "r²SCAN-D4": 10.99, "B2GP-PLYP-D3(BJ)": 11.29, "CCSD(T)": 11.28}, {"member": "e⁻ + Zr(vinyl)(NMe2)3 → Zr(NMe2)3⁺ + C2H3 + 2 e⁻ (X = NMe2, dimethylamido)", "ωB97M-V": 8.78, "PBE0-D3(BJ)": 8.6, "r²SCAN-D4": 8.45, "B2GP-PLYP-D3(BJ)": 8.71}, {"member": "e⁻ + Zr(vinyl)(OMe)3 → Zr(OMe)3⁺ + C2H3 + 2 e⁻ (X = OMe, methoxo)", "ωB97M-V": 9.32, "PBE0-D3(BJ)": 9.19, "r²SCAN-D4": 9.04, "B2GP-PLYP-D3(BJ)": 9.29}], "agreement": {"margin": 0.05, "all methods": {"on_each_member's_sign": {"agree": 3, "disagree": 0}, "on_each_pair's_order": {"agree": 3, "disagree": 0}}, "PBE0-D3(BJ) against ωB97M-V": {"on_each_member's_sign": {"agree": 3, "disagree": 0}, "on_each_pair's_order": {"agree": 3, "disagree": 0}, "mean_difference": -0.157, "mean_absolute_difference_as_percent_of_the_mean_size": 1.6, "mean_absolute_difference_in_changes_between_members_as_percent_of_their_mean_size": 2.0}, "r²SCAN-D4 against ωB97M-V": {"on_each_member's_sign": {"agree": 3, "disagree": 0}, "on_each_pair's_order": {"agree": 3, "disagree": 0}, "mean_difference": -0.3, "mean_absolute_difference_as_percent_of_the_mean_size": 3.1, "mean_absolute_difference_in_changes_between_members_as_percent_of_their_mean_size": 2.0}, "B2GP-PLYP-D3(BJ) against ωB97M-V": {"on_each_member's_sign": {"agree": 3, "disagree": 0}, "on_each_pair's_order": {"agree": 3, "disagree": 0}, "mean_difference": -0.03, "mean_absolute_difference_as_percent_of_the_mean_size": 0.4, "mean_absolute_difference_in_changes_between_members_as_percent_of_their_mean_size": 3.2}}}, {"quantity": "the threshold at 0 K of dissociative attachment, with the electron on what remains, in eV", "methods_and_checks": ["A threshold is the least energy that an electron has to bring for the parts at rest, with no barrier or resonance calculated, and a negative one means that the step gives out energy. Single points in PySCF, in a triple-zeta basis with diffuse functions (quadruple zeta for CCSD(T)), on ωB97X-D3(BJ) structures, with a shared spin–orbit shift and, unless the value is vertical, zero-point energy. A member may never have been made. Each ion has the lowest form that any start reached. Other isomers weren't searched for, and may lie lower. Thresholds of attachment aren't checked against measurements."], "members": [{"member": "e⁻ + Zr(vinyl)Cl3 → ZrCl3⁻ + C2H3 (X = Cl)", "note": "Zr(vinyl)Cl3 has 1 further Zr–C contact at a bonding distance (2.60 Å). The methods disagree on the spin of ZrCl3⁻: the triplet is lower in PBE0-D3(BJ), by up to 0.02 eV. The relaxed ZrCl3⁻ is taken as the singlet in every method. In the reference determinant of B2GP-PLYP-D3(BJ), ZrCl3⁻ is a mixture of spins (⟨S²⟩ is 0.62, against 0.00 for a pure singlet), which makes B2GP-PLYP-D3(BJ) less sure.", "ωB97M-V": 1.97, "PBE0-D3(BJ)": 2.02, "r²SCAN-D4": 1.94, "B2GP-PLYP-D3(BJ)": 2.16, "CCSD(T)": 1.95}, {"member": "e⁻ + Zr(vinyl)(NMe2)3 → Zr(NMe2)3⁻ + C2H3 (X = NMe2, dimethylamido)", "ωB97M-V": 3.53, "PBE0-D3(BJ)": 3.38, "r²SCAN-D4": 3.24, "B2GP-PLYP-D3(BJ)": 3.43}, {"member": "e⁻ + Zr(vinyl)(OMe)3 → Zr(OMe)3⁻ + C2H3 (X = OMe, methoxo)", "ωB97M-V": 3.19, "PBE0-D3(BJ)": 3.11, "r²SCAN-D4": 3.01, "B2GP-PLYP-D3(BJ)": 3.17}], "agreement": {"margin": 0.05, "all methods": {"on_each_member's_sign": {"agree": 3, "disagree": 0}, "on_each_pair's_order": {"agree": 3, "disagree": 0}}, "PBE0-D3(BJ) against ωB97M-V": {"on_each_member's_sign": {"agree": 3, "disagree": 0}, "on_each_pair's_order": {"agree": 3, "disagree": 0}, "mean_difference": -0.06, "mean_absolute_difference_as_percent_of_the_mean_size": 3.2, "mean_absolute_difference_in_changes_between_members_as_percent_of_their_mean_size": 12.8}, "r²SCAN-D4 against ωB97M-V": {"on_each_member's_sign": {"agree": 3, "disagree": 0}, "on_each_pair's_order": {"agree": 3, "disagree": 0}, "mean_difference": -0.167, "mean_absolute_difference_as_percent_of_the_mean_size": 5.8, "mean_absolute_difference_in_changes_between_members_as_percent_of_their_mean_size": 16.7}, "B2GP-PLYP-D3(BJ) against ωB97M-V": {"on_each_member's_sign": {"agree": 3, "disagree": 0}, "on_each_pair's_order": {"agree": 3, "disagree": 0}, "mean_difference": 0.0233, "mean_absolute_difference_as_percent_of_the_mean_size": 3.6, "mean_absolute_difference_in_changes_between_members_as_percent_of_their_mean_size": 18.6}}}]}